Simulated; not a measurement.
{"series": "Ions by the loss of F from Nb(NtBu)Fₙ, in the gas", "what_changes": "the number of F ligands, n", "about": "These values are gathered from the members' own records, and the series may have further members that aren't given here. A pair of members is compared in the methods that have both. The methods disagree on it if two put it in opposite orders, each by more than any stated margin, and it's otherwise too close to tell if one is within that margin. Signs are counted likewise. A percentage is null where the mean size is within the margin. Agreement between methods doesn't show that they're right.", "quantities": [{"quantity": "the threshold at 0 K of dissociative attachment, with the electron on what is lost, in eV", "methods_and_checks": ["A threshold is the least energy that an electron has to bring for the parts at rest, with no barrier or resonance calculated, and a negative one means that the step gives out energy. Single points in PySCF, in a triple-zeta basis with diffuse functions (quadruple zeta for CCSD(T)), on ωB97X-D3(BJ) structures, with a shared spin–orbit shift and, unless the value is vertical, zero-point energy. A member may never have been made. Each ion has the lowest form that any start reached. Other isomers weren't searched for, and may lie lower. Thresholds of attachment aren't checked against measurements."], "members": [{"member": "e⁻ + Nb(NtBu)F → Nb(NtBu) + F⁻", "ωB97M-V": 2.72, "PBE0-D3(BJ)": 2.58, "r²SCAN-D4": 2.71, "B2GP-PLYP-D3(BJ)": 2.68, "CCSD(T)": 2.67}, {"member": "e⁻ + Nb(NtBu)F2 → Nb(NtBu)F + F⁻", "ωB97M-V": 3.12, "PBE0-D3(BJ)": 3.06, "r²SCAN-D4": 3.16, "B2GP-PLYP-D3(BJ)": 3.09}, {"member": "e⁻ + Nb(NtBu)F3 → Nb(NtBu)F2 + F⁻", "ωB97M-V": 2.81, "PBE0-D3(BJ)": 2.85, "r²SCAN-D4": 2.96, "B2GP-PLYP-D3(BJ)": 2.86}], "agreement": {"margin": 0.05, "all methods": {"on_each_member's_sign": {"agree": 3, "disagree": 0}, "on_each_pair's_order": {"agree": 3, "disagree": 0}}, "PBE0-D3(BJ) against ωB97M-V": {"on_each_member's_sign": {"agree": 3, "disagree": 0}, "on_each_pair's_order": {"agree": 3, "disagree": 0}, "mean_difference": -0.0533, "mean_absolute_difference_as_percent_of_the_mean_size": 2.8, "mean_absolute_difference_in_changes_between_members_as_percent_of_their_mean_size": 45.0}, "r²SCAN-D4 against ωB97M-V": {"on_each_member's_sign": {"agree": 3, "disagree": 0}, "on_each_pair's_order": {"agree": 3, "disagree": 0}, "mean_difference": 0.06, "mean_absolute_difference_as_percent_of_the_mean_size": 2.3, "mean_absolute_difference_in_changes_between_members_as_percent_of_their_mean_size": 40.0}, "B2GP-PLYP-D3(BJ) against ωB97M-V": {"on_each_member's_sign": {"agree": 3, "disagree": 0}, "on_each_pair's_order": {"agree": 3, "disagree": 0}, "mean_difference": -0.00667, "mean_absolute_difference_as_percent_of_the_mean_size": 1.4, "mean_absolute_difference_in_changes_between_members_as_percent_of_their_mean_size": 22.5}}}, {"quantity": "the threshold at 0 K of dissociative ionisation, in eV", "methods_and_checks": ["A threshold is the least energy that an electron has to bring for the parts at rest, with no barrier or resonance calculated, and a negative one means that the step gives out energy. Single points in PySCF, in a triple-zeta basis with diffuse functions (quadruple zeta for CCSD(T)), on ωB97X-D3(BJ) structures, with a shared spin–orbit shift and, unless the value is vertical, zero-point energy. A member may never have been made. Each ion has the lowest form that any start reached. Other isomers weren't searched for, and may lie lower. The check that follows covers only the members that are marked as within it. On 16 measured thresholds of dissociative ionisation (of halomethanes, three hydrides and three carbonyls), ωB97M-V is off by a mean of 0.25 eV (2.1%), which passes the limit of 3% that was set beforehand, as do its trends."], "members": [{"member": "e⁻ + Nb(NtBu)F → Nb(NtBu)⁺ + F + 2 e⁻", "ωB97M-V": 12.31, "PBE0-D3(BJ)": 12.28, "r²SCAN-D4": 12.47, "B2GP-PLYP-D3(BJ)": 12.42, "CCSD(T)": 12.49}, {"member": "e⁻ + Nb(NtBu)F2 → Nb(NtBu)F⁺ + F + 2 e⁻", "ωB97M-V": 13.27, "PBE0-D3(BJ)": 13.1, "r²SCAN-D4": 13.23, "B2GP-PLYP-D3(BJ)": 13.16}, {"member": "e⁻ + Nb(NtBu)F3 → Nb(NtBu)F2⁺ + F + 2 e⁻", "ωB97M-V": 13.81, "PBE0-D3(BJ)": 13.67, "r²SCAN-D4": 13.78, "B2GP-PLYP-D3(BJ)": 13.72}], "agreement": {"margin": 0.05, "all methods": {"on_each_member's_sign": {"agree": 3, "disagree": 0}, "on_each_pair's_order": {"agree": 3, "disagree": 0}}, "PBE0-D3(BJ) against ωB97M-V": {"on_each_member's_sign": {"agree": 3, "disagree": 0}, "on_each_pair's_order": {"agree": 3, "disagree": 0}, "mean_difference": -0.113, "mean_absolute_difference_as_percent_of_the_mean_size": 0.9, "mean_absolute_difference_in_changes_between_members_as_percent_of_their_mean_size": 9.3}, "r²SCAN-D4 against ωB97M-V": {"on_each_member's_sign": {"agree": 3, "disagree": 0}, "on_each_pair's_order": {"agree": 3, "disagree": 0}, "mean_difference": 0.03, "mean_absolute_difference_as_percent_of_the_mean_size": 0.6, "mean_absolute_difference_in_changes_between_members_as_percent_of_their_mean_size": 13.3}, "B2GP-PLYP-D3(BJ) against ωB97M-V": {"on_each_member's_sign": {"agree": 3, "disagree": 0}, "on_each_pair's_order": {"agree": 3, "disagree": 0}, "mean_difference": -0.03, "mean_absolute_difference_as_percent_of_the_mean_size": 0.8, "mean_absolute_difference_in_changes_between_members_as_percent_of_their_mean_size": 14.7}}}, {"quantity": "the threshold at 0 K of dissociative attachment, with the electron on what remains, in eV", "methods_and_checks": ["A threshold is the least energy that an electron has to bring for the parts at rest, with no barrier or resonance calculated, and a negative one means that the step gives out energy. Single points in PySCF, in a triple-zeta basis with diffuse functions (quadruple zeta for CCSD(T)), on ωB97X-D3(BJ) structures, with a shared spin–orbit shift and, unless the value is vertical, zero-point energy. A member may never have been made. Each ion has the lowest form that any start reached. Other isomers weren't searched for, and may lie lower. Thresholds of attachment aren't checked against measurements."], "members": [{"member": "e⁻ + Nb(NtBu)F → Nb(NtBu)⁻ + F", "note": "In the reference determinant of CCSD(T), Nb(NtBu)⁻ is a mixture of spins (⟨S²⟩ is 2.29, against 2.00 for a pure triplet), which makes CCSD(T) and B2GP-PLYP-D3(BJ) less sure.", "ωB97M-V": 5.13, "PBE0-D3(BJ)": 5.1, "r²SCAN-D4": 5.3, "B2GP-PLYP-D3(BJ)": 5.27, "CCSD(T)": 4.96}, {"member": "e⁻ + Nb(NtBu)F2 → Nb(NtBu)F⁻ + F", "note": "The doublet of Nb(NtBu)F⁻ lies too close to its quartet to be sure of its spin.", "ωB97M-V": 5.25, "PBE0-D3(BJ)": 5.06, "r²SCAN-D4": 5.25, "B2GP-PLYP-D3(BJ)": 5.36}, {"member": "e⁻ + Nb(NtBu)F3 → Nb(NtBu)F2⁻ + F", "ωB97M-V": 4.86, "PBE0-D3(BJ)": 4.98, "r²SCAN-D4": 5.2, "B2GP-PLYP-D3(BJ)": 5.0}], "agreement": {"margin": 0.05, "all methods": {"on_each_member's_sign": {"agree": 3, "disagree": 0}, "on_each_pair's_order": {"agree": 1, "disagree": 0, "too_close_to_tell": 2}}, "PBE0-D3(BJ) against ωB97M-V": {"on_each_member's_sign": {"agree": 3, "disagree": 0}, "on_each_pair's_order": {"agree": 2, "disagree": 0, "too_close_to_tell": 1}, "mean_difference": -0.0333, "mean_absolute_difference_as_percent_of_the_mean_size": 2.2, "mean_absolute_difference_in_changes_between_members_as_percent_of_their_mean_size": 79.5}, "r²SCAN-D4 against ωB97M-V": {"on_each_member's_sign": {"agree": 3, "disagree": 0}, "on_each_pair's_order": {"agree": 1, "disagree": 0, "too_close_to_tell": 2}, "mean_difference": 0.17, "mean_absolute_difference_as_percent_of_the_mean_size": 3.3, "mean_absolute_difference_in_changes_between_members_as_percent_of_their_mean_size": 87.2}, "B2GP-PLYP-D3(BJ) against ωB97M-V": {"on_each_member's_sign": {"agree": 3, "disagree": 0}, "on_each_pair's_order": {"agree": 3, "disagree": 0}, "mean_difference": 0.13, "mean_absolute_difference_as_percent_of_the_mean_size": 2.6, "mean_absolute_difference_in_changes_between_members_as_percent_of_their_mean_size": 7.7}}}]}